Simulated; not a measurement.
{"material": "TiAl(101) on Ta₂C(01−11) (anti-CdI₂ structure)", "family": "metal films on conducting carbides and nitrides", "design": {"metal": "TiAl(101)", "substrate": "Ta2C(01-11)"}, "interface": "TiAl(101) on Ta₂C(01−11) (anti-CdI₂ structure)", "metal_structure": "L1₀", "model": "A clean film on a clean face, at 0 K. It is strained to a common cell with at least six of its atoms to a layer, and never to a smaller one or a multiple of that, even where the two lattices match, so it usually meets the face at many different sites. The work of adhesion is the work to part them, or twice the metal's surface energy if that is less. The contact angle follows from it by the Young–Dupré equation.", "method": "r²SCAN+rVV10 with PAW at 450 eV, in the DFT code. The learned potential PET-MAD searched for the face's reconstruction and the film's placing, and DFT relaxed the lowest that it found, with the ceramic's lower half held and the film's outer layers rigid. There is no dipole correction. Each material's crystal and surface energy, and an insulator's band edges, were calculated once beforehand, and aren't among this design's timed runs.", "check_against_measurements": {"summary": "The work of adhesion was compared with published wetting, mostly read at second hand (Samsonov 1980, Xiao 1996, Nicholas 1998, Frage 2002, and others). Nearly all is of liquid drops, whose works were divided by 0.78, the median ratio of the liquids' measured tensions to the calculated surface energies. Only six pairs on these crystals were scored, too few for a verdict. Changes between Ag, Cu, Co and Ni on TiN were 0.89 J/m² off, against 1.68 for predicting none. The one change of substrate was 2.7 J/m² off, against a single doubtful angle for Co on ZrN, so the least change is supported only for a change of metal. On TiN and TiC, Ag, Cu, Co and Sn came out 0.5 to 1.2 J/m² too high. Pairs that reacted in the laboratory or were disputed were left out, though some are allowed here, such as Co on TiC. The angle was not scored, and the height is unchecked. Those six are all on the rock salt structure. Two that were found later, Cu on Mo₂C and Ag on Ti₂SnC, were missed by 0.1 and 0.2 J/m². The second was calculated to wet fully, so its value is just twice silver's surface energy. The other structures are unchecked, as are films of Sb, Bi and compounds.", "properties": {"work of adhesion": {"bar": "missed, with an error in a change of 1.30 J/m² where at most 0.45 was allowed, on 4 independent changes where 8 were needed", "least_change_taken_as_resolved": "1.5 J/m²"}}}, "known_limit": "The work to part is the strained film's, while the metal's surface energy is the unstrained one. The contact angle, the cap on the work of adhesion and any interface energy therefore mix the two, and may be biased where the strain changes the film's area by over 5%, as it does in this cell. The size of that bias wasn't calculated.", "warnings": ["The film is perfectly ordered, and none of its elements is let gather at a face. Its contact angle is only formal."], "work_of_adhesion_J_per_m2": 3.96, "work_to_part_J_per_m2": 3.96, "work_to_part_before_sides_relax_J_per_m2": 4.52, "work_to_part_by_PET_MAD_J_per_m2": 3.58, "given_back_as_sides_relax_J_per_m2": {"film": 0.41, "ceramic": 0.16}, "contact_angle_degrees": 21, "metal_surface_energy_J_per_m2": 2.05, "ceramic_surface_energy_mean_of_both_faces_J_per_m2": 3.0, "first_layer_above_highest_ceramic_atom_angstrom": 2.21, "first_layer_to_nearest_ceramic_atom": {"Al–Ta": {"least_angstrom": 2.61, "mean_angstrom": 2.76, "film_atoms": 4, "film_atoms_near_the_least": 4, "near_means_within_angstrom": 0.35}, "Al–C": {"least_angstrom": 2.63, "mean_angstrom": 3.07, "film_atoms": 4, "film_atoms_near_the_least": 2, "near_means_within_angstrom": 0.35}, "Ti–Ta": {"least_angstrom": 2.79, "mean_angstrom": 2.85, "film_atoms": 4, "film_atoms_near_the_least": 4, "near_means_within_angstrom": 0.35}, "Ti–C": {"least_angstrom": 2.22, "mean_angstrom": 2.95, "film_atoms": 4, "film_atoms_near_the_least": 2, "near_means_within_angstrom": 0.35}}, "in_the_top_angstrom_of_a_cell_of_the_bare_face": "1 C and 2 Ta", "area_angstrom2": 52.3, "film_principal_strains": [0.0009, -0.0565], "angle_as_laid_between_film_shortest_in_plane_bond_and_face_shortest_repeat_degrees": 90.0, "k_mesh": [4, 4, 1], "crystals": ["Ta₂C is indexed in P-3m1, with a = 3.103 Å, c = 4.933 Å, as DFT relaxed it. It started from the Crystallography Open Database's entry 8101059, which PET-MAD relaxed first.", "TiAl is indexed in P4/mmm, with a = 2.806 Å, c = 4.057 Å, as DFT relaxed it. It started from the Materials Project's entry mp-1953, which PET-MAD relaxed first."], "structure_relaxed_by_PET_MAD": {"cell_angstrom": [[-4.654, -5.617, 0.0], [4.654, -5.617, 0.0], [0.0, 0.0, 27.696]], "elements": ["Ta", "Ta", "Ta", "C", "C", "C", "Ta", "Ta", "Ta", "Ta", "Ta", "Ta", "C", "C", "C", "Ta", "Ta", "Ta", "Ta", "Ta", "Ta", "C", "C", "C", "Ta", "Ta", "Ta", "Ta", "Ta", "Ta", "C", "C", "C", "Ta", "Ta", "Ta", "Ti", "Ti", "Ti", "Ti", "Al", "Al", "Al", "Al", "Ti", "Ti", "Ti", "Ti", "Al", "Al", "Al", "Al", "Ti", "Ti", "Ti", "Ti", "Al", "Al", "Al", "Al", "Ti", "Ti", "Ti", "Ti", "Al", "Al", "Al", "Al"], "positions_angstrom": [[0.0, -4.563, 5.564], [3.103, -4.563, 5.564], [-3.102, -4.563, 5.564], [-1.551, -3.072, 5.5], [1.552, -3.072, 5.5], [0.0, -8.689, 5.5], [0.0, -1.592, 5.847], [-1.551, -7.21, 5.847], [1.552, -7.21, 5.847], [-1.552, -3.292, 7.819], [1.551, -3.292, 7.819], [-0.0, -8.91, 7.819], [-0.0, -1.761, 7.987], [-1.551, -7.378, 7.987], [1.551, -7.378, 7.987], [3.103, -5.849, 8.174], [-3.103, -5.849, 8.174], [-0.0, -5.849, 8.174], [-0.003, -2.01, 10.191], [-1.538, -7.608, 10.169], [1.538, -7.604, 10.168], [3.097, -6.09, 10.363], [-3.098, -6.091, 10.358], [-0.0, -6.088, 10.422], [-1.534, -4.579, 10.541], [1.533, -4.578, 10.545], [-0.004, -10.194, 10.497], [3.11, -6.277, 12.551], [-3.11, -6.28, 12.535], [-0.002, -6.253, 12.675], [-1.567, -4.74, 12.782], [1.563, -4.74, 12.78], [0.002, -10.373, 12.738], [0.002, -3.232, 12.948], [-1.548, -8.873, 12.757], [1.548, -8.871, 12.734], [-2.353, -7.626, 15.162], [-2.535, -10.438, 14.988], [-2.334, -13.249, 15.165], [-2.129, -16.053, 14.963], [-4.662, -11.953, 15.447], [-4.649, -14.676, 15.105], [0.008, -11.839, 14.946], [-4.662, -8.954, 15.561], [-3.929, -13.301, 17.598], [-3.942, -16.081, 17.436], [-3.918, -7.589, 17.624], [-3.91, -10.458, 17.621], [-6.26, -11.833, 17.53], [-1.612, -9.049, 17.503], [-1.611, -11.854, 17.494], [-1.624, -14.68, 17.562], [-5.529, -13.258, 19.889], [-0.875, -10.45, 19.889], [-0.875, -13.258, 19.889], [-5.529, -10.45, 19.889], [-7.856, -11.854, 19.889], [-3.202, -9.045, 19.889], [-3.202, -11.854, 19.889], [-3.202, -14.662, 19.889], [-2.381, -7.641, 22.196], [-2.381, -10.45, 22.196], [-2.381, -13.258, 22.196], [-2.381, -16.067, 22.196], [-4.708, -11.854, 22.196], [-4.708, -14.662, 22.196], [-0.054, -11.854, 22.196], [-4.708, -9.045, 22.196]]}, "structure_relaxed_by_DFT": {"cell_angstrom": [[-4.654, -5.617, 0.0], [4.654, -5.617, 0.0], [0.0, 0.0, 27.696]], "elements": ["Ta", "Ta", "Ta", "C", "C", "C", "Ta", "Ta", "Ta", "Ta", "Ta", "Ta", "C", "C", "C", "Ta", "Ta", "Ta", "Ta", "Ta", "Ta", "C", "C", "C", "Ta", "Ta", "Ta", "Ta", "Ta", "Ta", "C", "C", "C", "Ta", "Ta", "Ta", "Ti", "Ti", "Ti", "Ti", "Al", "Al", "Al", "Al", "Ti", "Ti", "Ti", "Ti", "Al", "Al", "Al", "Al", "Ti", "Ti", "Ti", "Ti", "Al", "Al", "Al", "Al", "Ti", "Ti", "Ti", "Ti", "Al", "Al", "Al", "Al"], "positions_angstrom": [[0.0, -4.563, 5.564], [3.103, -4.563, 5.564], [-3.102, -4.563, 5.564], [-1.551, -3.072, 5.5], [1.552, -3.072, 5.5], [0.0, -8.689, 5.5], [0.0, -1.592, 5.847], [-1.551, -7.21, 5.847], [1.552, -7.21, 5.847], [-1.552, -3.292, 7.819], [1.551, -3.292, 7.819], [-0.0, -8.91, 7.819], [0.0, -1.761, 7.987], [-1.551, -7.378, 7.987], [1.551, -7.378, 7.987], [3.103, -5.849, 8.174], [-3.103, -5.849, 8.174], [0.0, -5.849, 8.174], [0.002, -2.006, 10.163], [-1.534, -7.604, 10.154], [1.54, -7.6, 10.15], [3.095, -6.084, 10.342], [-3.089, -6.085, 10.337], [0.004, -6.078, 10.395], [-1.537, -4.564, 10.533], [1.547, -4.563, 10.537], [0.002, -10.195, 10.492], [3.122, -6.269, 12.522], [-3.108, -6.272, 12.51], [0.005, -6.238, 12.652], [-1.564, -4.725, 12.758], [1.574, -4.726, 12.76], [0.011, -10.371, 12.727], [0.009, -3.208, 12.915], [-1.529, -8.858, 12.737], [1.541, -8.857, 12.713], [-2.354, -7.592, 15.098], [-2.562, -10.442, 14.941], [-2.321, -13.253, 15.092], [-2.087, -16.059, 14.912], [-4.646, -11.976, 15.409], [-4.648, -14.685, 15.102], [0.006, -11.832, 14.919], [-4.65, -8.951, 15.524], [-3.944, -13.312, 17.551], [-3.933, -16.1, 17.383], [-3.927, -7.607, 17.589], [-3.927, -10.469, 17.59], [-6.255, -11.852, 17.476], [-1.608, -9.069, 17.437], [-1.609, -11.862, 17.434], [-1.616, -14.683, 17.505], [-5.552, -13.273, 19.833], [-0.898, -10.464, 19.833], [-0.898, -13.273, 19.833], [-5.552, -10.464, 19.833], [-7.879, -11.869, 19.833], [-3.225, -9.06, 19.833], [-3.225, -11.869, 19.833], [-3.225, -14.677, 19.833], [-2.404, -7.656, 22.141], [-2.404, -10.464, 22.141], [-2.404, -13.273, 22.141], [-2.404, -16.081, 22.141], [-4.731, -11.869, 22.141], [-4.731, -14.677, 22.141], [-0.077, -11.869, 22.141], [-4.731, -9.06, 22.141]]}, "run_times": ["search of a film's placings with PET-MAD (68 atoms): 61 s on 16 vCPUs (AMD EPYC).", "r²SCAN+rVV10 relaxation of a slab, 5 runs (32 to 68 atoms): 25 to 148 s each on 16 vCPUs (AMD EPYC, Intel Xeon)."]}